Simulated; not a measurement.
{"formula": "InGaAs2", "space_group": "I-42d", "property": "band gap under pressure", "method": {"name": "r²SCAN+rVV10, from cells of slightly less and more volume with the shape and atoms relaxed, at 0 K", "program": "dft", "known_error": "In our tests of r²SCAN on nine mostly stiff crystals without moments, the gap's dE/d ln V was on average 1.0 eV from the measured one and its dE/dP 7 meV per GPa, though a soft crystal's error per GPa can be many times that."}, "caution": "The crystal's structure or ground state is in some doubt; see the notes after the results.", "structure": {"cell": {"a": 5.875, "c": 11.656}, "sites": [["In", "4a", 0, 0, 0], ["Ga", "4b", 0, 0, 0.5], ["As", "8d", 0.2757, 0.25, 0.125]], "relaxed_in": "r²SCAN+rVV10", "starting_structure": "a calculated one from the Alexandria database"}, "values": {"gap_slope_with_pressure_meV_per_GPa": 99.6, "gap_slope_with_log_volume_eV": -6.67, "least_direct_gap_slope_with_log_volume_eV": -6.67, "hydrostatic_bulk_modulus_GPa": 67.0}, "measured": ["Measured on Ga0.5In0.5As (alloy, F-43m): pressure slope of the gap 109.5 meV/GPa."], "ground_state": {"method": "r²SCAN+rVV10", "program": "dft", "energy_above_hull_meV_per_atom": 8, "band_gap_eV": 0.51, "magnetic_order": "none"}, "notes_on_the_results": {"notes": ["With 2% less and more volume (steps of 0.02 in ln V), and the shape and atoms relaxed, the pressure changes by +1.40 and −1.28 GPa, which is a bulk modulus of 67.0 GPa. Each 1% of volume changes a by 0.33% and c by 0.34%.", "The r²SCAN+rVV10 gap changes by +134 meV when squeezed and by −133 meV when stretched, so dE/d ln V is −6.67 eV and dE/dP is 99.6 meV per GPa.", "The gap stays direct, so the least direct gap has nearly the same slope.", "The remaining notes are on the crystal's structure and ground state.", "Only estimates put some other structures of this formula higher, so one may still be lower. They rest partly on a stored DFT result in the DFT code's r²SCAN, shifted by a fit to the scale of the DFT code's r²SCAN+rVV10, and partly on a structure that a learned potential relaxed, and DFT didn't.", "At its size, the gap in r²SCAN+rVV10 is typically 20 to 40% too narrow, by our tests, and can be under half the real one."]}, "run_times": {"this_property": ["r²SCAN+rVV10 relaxation in a fixed cell, 5 runs (8 atoms, 200 k-points): from 7 s (1 step) to 38 s (3 steps) on 16 vCPUs (AMD EPYC), summing to 79 s.", "r²SCAN+rVV10 single point with band energies, 3 runs (8 atoms, 147 k-points, bands at 37 k-points): 19 to 28 s each on 4 vCPUs, summing to 71 s.", "Together these used 26 vCPU-minutes."]}}